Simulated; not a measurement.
{"formula": "NbO2", "space_group": "I4_1/a", "property": "relaxed structure and ground state", "method": {"name": "BEEF-vdW", "program": "VASP 6.6.1", "in_general": "The crystal is relaxed with density functional theory in VASP, a plane-wave PAW code, using BEEF-vdW, a nonlocal van der Waals functional that was trained on molecules, solids and surfaces, with spin. DFT starts from a learned potential's guess (PET-MAD or PET-OMat) where that lies near the starting structure, and from the starting structure too where the guess goes far. A few collinear magnetic orders are tried wherever a moment survives, and the relaxation keeps the starting symmetry unless such an order lowers it. All this is at 0 K, for perfectly ordered crystals, without zero-point energy, spin–orbit coupling or a Hubbard U. VASP gives the energies, forces and stresses, and our own optimiser moves the atoms and the cell, with the stress corrected for the finite cutoff."}, "structure": {"origin_choice": 2, "cell": {"a": 13.831, "c": 6.066}, "sites": [["Nb", "16f", 0.1136, 0.1245, 0.4736], ["Nb", "16f", 0.1251, 0.3847, 0.2188], ["O", "16f", 0.0131, 0.3742, -0.0113], ["O", "16f", 0.0252, 0.3757, 0.5033], ["O", "16f", 0.1249, 0.0229, 0.7487], ["O", "16f", 0.1251, 0.0135, 0.2583]], "relaxed_in": "BEEF-vdW", "starting_structure": "a measured one from the Crystallography Open Database", "before_relaxation": {"space_group": "I4_1/a", "origin_choice": 2, "cell": {"a": 13.7, "c": 5.987}, "sites": [["Nb", "16f", 0.118, 0.125, 0.483], ["Nb", "16f", 0.125, 0.383, 0.234], ["O", "16f", 0.014, 0.37, 0.001], ["O", "16f", 0.029, 0.375, 0.501], ["O", "16f", 0.124, 0.03, 0.743], ["O", "16f", 0.132, 0.016, 0.253]]}}, "values": {"volume_Å3_per_atom": 12.09, "density_g_per_cm3": 5.72, "formation_energy_eV_per_atom": -2.527, "band_gap_eV": 0.55, "least_direct_gap_eV": 0.66, "magnetic_order": "none"}, "measured": ["Measured at an unlisted temperature: a = 13.700 Å and c = 5.987 Å (Arkiv foer Kemi 19, 435, 1962; COD 1538349). The relaxed volume is 3.3% larger. In the measured cell, the relaxed fractional coordinates put every atom within 0.11 Å of its measured place."], "notes_on_the_results": {"notes": ["Relaxed NbO₂: space group I4_1/a, 48 atoms in the primitive cell, 12.09 Å³ per atom, 5.72 g/cm³", "Neighbours: Nb1 has 6 O at 1.93 to 2.19 Å and 1 Nb at 2.70 Å [NbO₆ octahedron, uneven bonds, angles 80 to 100°]. Nb2 has 6 O at 1.92 to 2.22 Å and 1 Nb at 2.70 Å [NbO₆ octahedron, uneven bonds, angles 78 to 98°]. O1 has 3 Nb (1 at 2.02, 1 at 2.06 and 1 at 2.09 Å). O2 has 3 Nb (1 at 1.93, 1 at 2.17 and 1 at 2.21 Å). O3 has 3 Nb (1 at 1.92, 1 at 2.19 and 1 at 2.22 Å). O4 has 3 Nb (1 at 2.02, 1 at 2.07 and 1 at 2.08 Å).", "Formation energy: −2.527 eV per atom, from bcc Nb (space group Im-3m) and O₂ molecules.", "Magnetism: no moments. No lower state came from starting with parallel or opposed spins.", "Band gap (BEEF-vdW): 0.55 eV, indirect, from a point near k = (0, 0, 0.51) to Γ. The least direct gap is 0.66 eV, at Γ. Here k is in the reciprocal axes of the conventional cell."]}, "run_times": {"this_calculation": ["The learned potential PET-MAD, first guess at the structure, which DFT may not use (48 atoms): 16 s on 4 vCPUs (Intel Xeon).", "VASP, BEEF-vdW single point, 5 runs (48 atoms): from 3.7 min (3×3×3 k-mesh, spin-polarised, light settings) to 25 min (96 k-points) on 32 vCPUs, summing to 54 min.", "The learned potential PET-OMat, finite-difference Hessian to precondition DFT's relaxation (48 atoms): 14 s on 4 vCPUs (Intel Xeon).", "VASP, BEEF-vdW relaxation (48 atoms, 24 k-points, 5 steps): 17 min on 32 vCPUs (Intel Xeon).", "VASP, BEEF-vdW single point with band energies (48 atoms, 45 k-points, bands at 53 k-points): 39 min on 32 vCPUs (AMD EPYC).", "Together these used 59 vCPU-hours."]}}